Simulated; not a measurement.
{"formula": "CaB2O4", "space_group": "Cc", "property": "band gap", "method": {"name": "HSE06, without phonons or spin–orbit coupling, but for the values that name the coupling", "program": "dft"}, "notes": ["Coordinates of k are in the reciprocal axes of the conventional cell."], "caution": "The crystal's structure or ground state is in some doubt; see the notes after the results.", "values": {"band_gap_eV": 7.75, "gap_type": "indirect", "valence_top_at": "zone-boundary point k = (0, 1, 0)", "conduction_bottom_at": "Γ", "least_direct_gap_eV": 7.88, "least_direct_gap_at": "Γ", "band_gap_with_spin_orbit_eV": 7.75}, "structure": {"cell": {"a": 5.143, "b": 11.833, "c": 4.766, "beta": 106.95}, "sites": [["Ca", "4a", 0, 0.1532, 0], ["B", "4a", 0.0752, 0.4795, 0.9077], ["B", "4a", 0.2886, 0.1348, 0.5936], ["O", "4a", 0.086, 0.209, 0.5276], ["O", "4a", 0.2381, 0.4904, 0.7063], ["O", "4a", 0.3321, 0.0576, 0.8182], ["O", "4a", 0.4611, 0.1344, 0.4152]], "relaxed_in": "r²SCAN", "starting_structure": "a calculated one from the Open Quantum Materials Database"}, "ground_state": {"method": "r²SCAN", "program": "dft", "energy_above_hull_meV_per_atom": 94, "band_gap_eV": 6.66, "magnetic_order": "none"}, "notes_on_the_results": {"notes": ["Spin–orbit coupling doesn't change the gap in r²SCAN on this structure, and so is taken not to change HSE06's.", "The remaining notes are on the crystal's structure and ground state.", "The crystal lies 94 meV per atom above another structure of this formula, a measured one (COD 9009534) in space group Pccn."], "on_the_method": {"known_error": "In our tests on 19 crystals other than halides to which it gave over 6 eV, HSE06 missed the measured gap, mostly an edge of absorption, by 0.65 eV on average, and was usually too narrow."}}, "run_times": {"this_property": ["HSE06 single point with band energies (14 atoms, 40 k-points, bands at 5 k-points): 19 s on 16 vCPUs (Intel Xeon).", "r²SCAN+SOC single point with band energies (14 atoms, 64 k-points, with a search for the band edges over many further k-points): 11 s on 16 vCPUs (AMD EPYC).", "Together these used 8.0 vCPU-minutes.", "Of these, the runs added for a study of the band edges with spin–orbit coupling (methods run: r²SCAN+SOC) used 2.9 vCPU-minutes.", "A calculation may also rest on runs that weren't added for it."]}}